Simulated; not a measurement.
{"formula": "WRuB4", "space_group": "P-6m2", "property": "orbital make-up of the electronic states", "method": {"name": "r²SCAN, with Löwdin's projections of the states", "program": "our DFT code", "known_error": "In our tests on 61 crystals, our DFT code and VASP agreed within 0.05 eV on a centre and 1 point on a share nine times in ten, but another choice of orbitals often changes a share by 10 to 60% of itself, and typically moves a centre by 0.1 eV, or by 0.3 for an early metal's d and 0.7 for a metal's p."}, "notes": ["Our DFT code projects the states on free atoms' orbitals, made orthogonal by Löwdin's method, and our own script averages over energy, so counts and shares are approximate.", "A shell's centre is the mean energy of the middle 80% of its filled states, over all its element's atoms, and its marks are the means around their 10% and 90% points. Its count includes its share of the bonds, so a formally empty shell has one too.", "Energies are from the Fermi level, and states are counted down to −12 eV, or −17 for W 5d and B 2p. A shell may have gaps between its marks, so its centre is a mean and needn't be a level. Weight in a distant band can pull a mark far out, and the centre too.", "Densities of states are of both spins, and are converged to about 5%, except beside narrow peaks and in dips. Those at the Fermi level are averaged over about 0.1 eV, so beside a steep edge they take in its tail.", "The rest of the states lies in shells that aren't named, such as most elements' outer s, or in no orbital, as between the atoms. Most metals' empty p shells aren't projected on, so their neighbours' counts and shares take in part of that weight.", "These states are calculated without spin–orbit coupling, which would split W 5d."], "values": {"filled_shells": {"W 5d": {"electrons_per_atom": 4.8, "centre_eV": -3.31, "lower_mark_eV": -7.5, "upper_mark_eV": -0.7}, "Ru 4d": {"electrons_per_atom": 7.0, "centre_eV": -3.9, "lower_mark_eV": -7.2, "upper_mark_eV": -1.1}, "B 2p": {"electrons_per_atom": 2.4, "centre_eV": -4.88, "lower_mark_eV": -9.8, "upper_mark_eV": -1.7}}, "states_at_the_fermi_level_per_eV_per_atom": 0.33, "mean_states_per_eV_per_atom_in_ranges_from_the_fermi_level": {"−1.5 to 0 eV": 0.29, "−0.3 to 0 eV": 0.31, "0 to 0.3 eV": 0.3, "0 to 1.5 eV": 0.27}, "shares_at_the_fermi_level_percent": {"Ru 4d": 37, "W 5d": 36, "B 2p": 24, "the rest": 3}, "states_at_the_fermi_level_per_eV_per_atom_of_its_element": {"W 5d": 0.7, "Ru 4d": 0.73, "B 2p": 0.12}}, "structure": {"cell": {"a": 2.915, "c": 7.488}, "sites": [["W", "1a", 0, 0, 0], ["Ru", "1d", "1/3", "2/3", 0.5], ["B", "2g", 0, 0, 0.3], ["B", "2h", "1/3", "2/3", 0.2087]], "relaxed_in": "r²SCAN", "starting_structure": "a calculated one, made by putting other elements into a structure from the Materials Project or the Crystallography Open Database and relaxing it with the learned potential PET-OMat"}, "ground_state": {"method": "r²SCAN", "program": "our DFT code", "energy_above_hull_meV_per_atom": 44, "magnetic_order": "none"}, "notes_on_the_results": {"notes": ["Within 1.5 eV of the Fermi level the density of states, per eV and atom and averaged over about 0.1 eV, is highest (0.45) at −0.75 eV. It stays above half of that from −1.13 to −0.43 eV. Within 1.5 eV of the Fermi level it is lowest (0.16) at −1.25 eV.", "The remaining notes are on the crystal's structure and ground state.", "The crystal lies 44 meV per atom above another structure of this formula, one from our own calculations in space group Pmma."]}, "run_times": {"this_property": ["Our DFT code, r²SCAN single point with density of states (6 atoms, 980 k-points, 6,084-point k-mesh for the density of states): 23 s on 4 vCPUs (AMD EPYC)."]}}